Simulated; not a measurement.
{"formula": "Pb2CdO2ICl", "space_group": "Cm", "property": "effective masses", "method": {"name": "r²SCAN+rVV10 without spin–orbit coupling or phonons, as the bare bands' conductivity masses, averaged over each edge's carriers at 300 K", "program": "The DFT code and BoltzTraP2 26.3.1", "known_error": "Without spin–orbit coupling, masses in compounds of Tl, Pb, Bi, Po or At can be far off, and in our tests on two lead chalcogenides were about four times the measured ones or more."}, "notes": ["The layers lie in the ab plane.", "A carrier's mass is the harmonic mean over directions.", "The distance to the next band is the least at one k-point, among the states within 0.1 eV of the edge.", "Spin–orbit coupling on its heavy atoms can change the masses markedly.", "Coordinates of k are in the reciprocal axes of the conventional cell.", "The remaining notes are on the crystal's structure and ground state.", "The gap of an oxide of Zn, Cd, In or tetravalent Sn in r²SCAN+rVV10 is often half the real one.", "With spin–orbit coupling a gap in r²SCAN+rVV10 is usually too narrow, so it needn't be nearer the real one than the gap without."], "values": {"electron_mass_mₑ": 0.52, "electron_masses_by_direction_mₑ": {"at 8° from a": 0.35, "along b": 0.41, "at 8° from the normal to the ab plane": 2.0}, "electron_mass_within_layers_mₑ": 0.38, "electron_density_of_states_mass_mₑ": 0.72, "effective_density_of_conduction_states_at_300_K_per_cm3": 1.5e+19, "conduction_bottom_at": "zone-boundary point k = (1, 0, −0.5)", "distance_to_the_next_conduction_band_eV": 0.71, "hole_mass_mₑ": 1.3, "hole_masses_by_direction_mₑ": {"at 12° from a": 0.73, "at 12° from the normal to the ab plane": 2.0, "along b": 2.5}, "hole_mass_within_layers_mₑ": 1.1, "hole_density_of_states_mass_mₑ": 1.7, "effective_density_of_valence_states_at_300_K_per_cm3": 5.6e+19, "valence_top_at": "zone-boundary point k = (1, 0, 0)", "distance_to_the_next_valence_band_eV": 0.2}, "structure": {"cell": {"a": 12.41, "b": 3.921, "c": 8.168, "beta": 123.68}, "sites": [["Pb", "2a", 0, 0, 0], ["Pb", "2a", 0.3724, 0, 0.5534], ["Cd", "2a", 0.1815, 0, 0.7582], ["O", "2a", -0.0081, 0, 0.7096], ["O", "2a", 0.3795, 0, 0.8376], ["I", "2a", 0.7659, 0, 0.1014], ["Cl", "2a", 0.6228, 0, 0.4912]], "relaxed_in": "r²SCAN+rVV10", "starting_structure": "a calculated one from the Open Quantum Materials Database"}, "ground_state": {"method": "r²SCAN+rVV10", "program": "dft", "energy_above_hull_meV_per_atom": 12, "magnetic_order": "none"}, "run_times": {"this_property": ["r²SCAN+rVV10 single point with band energies (7 atoms, 60 k-points, bands at 88 k-points): 13 s on 4 vCPUs (AMD EPYC).", "r²SCAN+rVV10 single point with band energies, 4 runs (7 atoms, 60 k-points): from 11 s (bands at 272 k-points) to 13 s (bands at 320 k-points) on 16 vCPUs (AMD EPYC), summing to 47 s.", "BoltzTraP2, band interpolation and Boltzmann transport (7 atoms, 3 bands, 586 irreducible k-points): 5 s on 4 vCPUs (AMD EPYC).", "Together these used 14 vCPU-minutes."]}}